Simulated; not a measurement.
{"formula": "MnFeSi4", "space_group": "P4/mmm", "property": "plasma frequency and Fermi velocity", "method": {"name": "r²SCAN", "program": "The DFT code and BoltzTraP2 26.3.1", "known_error": "In our tests on 28 metals, its plasma frequencies missed the measured ones by 13% in the median and were mostly too high, most of all in the magnets Fe and FeSn, at 1.7 and 2.6 times the measured."}, "notes": ["BoltzTraP2 interpolated the bands from 1620 irreducible k-points. The sums over the Fermi surface are at 300 K, without spin–orbit coupling. The plasma frequency is Drude's, unscreened. All electrons are taken to have one mean free path λ, which isn't calculated. Correlations that make electrons heavier are left out.", "These are the figures of the magnetic order that is given, and can change much with that order.", "The remaining notes are on the crystal's structure and ground state.", "r²SCAN puts the magnetic metals Cr, Fe and Co too low in energy beside many of their compounds, so one that has been made can seem unstable, most of all where that element is among its competing phases.", "r²SCAN can give a metal moments that are too large, or that the real one lacks, and can choose the wrong order."], "caution": "The crystal's structure or ground state is in some doubt; see the notes after the results.", "values": {"plasma_frequency_eV": 2.09, "rms_fermi_velocity_1e5_m_per_s": 2.58, "resistivity_times_mean_free_path_1e-16_ohm_m2": 38.2, "lowest_plasma_frequency_eV": 1.75, "highest_plasma_frequency_eV": 2.24, "resistivity_times_mean_free_path_along_best_axis_1e-16_ohm_m2": 32.3, "resistivity_times_mean_free_path_along_worst_axis_1e-16_ohm_m2": 60.1, "spin_polarisation_of_current_percent": -15}, "structure": {"cell": {"a": 2.713, "c": 10.212}, "sites": [["Mn", "1a", 0, 0, 0], ["Fe", "1b", 0, 0, 0.5], ["Si", "2h", 0.5, 0.5, 0.1358], ["Si", "2h", 0.5, 0.5, 0.3656]], "relaxed_in": "r²SCAN", "starting_structure": "a calculated one from the Materials Project"}, "ground_state": {"method": "r²SCAN", "program": "dft", "energy_above_hull_meV_per_atom": 61, "magnetic_order": "ferromagnetic", "kind_of_order_is_decided_in_this_method": false}, "notes_on_the_results": {"notes": ["The plasma frequency is 2.24 eV in the ab plane and 1.75 along c, with a root mean square of 2.09.", "The resistivity times λ is 32.3 × 10⁻¹⁶ Ω m² in the ab plane and 60.1 along c, with a harmonic mean of 38.2.", "The mean plasma frequency is 1.36 eV for the majority spin and 1.58 eV for the minority spin, which add in squares. In these sums the two spins have 0.09 and 0.22 states per eV and atom, with root-mean-square velocities of 3.09 and 2.33 × 10⁵ m/s. With one relaxation time, the current's spin polarisation is 15%, in favour of the minority spin.", "The remaining notes are on the crystal's structure and ground state.", "The magnetic order is undecided, since the lowest states are too close to rank with confidence."]}, "run_times": {"this_property": ["r²SCAN single point with band energies (6 atoms, 1,176 k-points, bands at 110 k-points, spin-polarised): 22 s on 4 vCPUs (AMD EPYC).", "r²SCAN single point with band energies, 7 runs (6 atoms, 1,176 k-points, spin-polarised): from 10 s (bands at 320 k-points) to 17 s (bands at 810 k-points) on 16 vCPUs (AMD EPYC), summing to 91 s.", "BoltzTraP2, band interpolation and Boltzmann transport, 4 runs (6 atoms): from 4 s (6 bands, 110 irreducible k-points) to 23 s (7 bands, 1,620 irreducible k-points) on 4 vCPUs (AMD EPYC), summing to 39 s.", "Together these used 28 vCPU-minutes."]}}